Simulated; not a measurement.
{"material": "amorphous Ti₀.₈Mg₀.₂O₁.₈ on 4H-SiC", "family": "amorphous insulators on GaN and silicon carbide", "design": {"channel": "4H-SiC", "host": "Ti", "guest": "Mg", "share": 0.2, "nitrogen": 0}, "what": "one periodic stack of amorphous Ti₀.₈Mg₀.₂O₁.₈ and 4H-SiC(0001), with two interfaces", "formula": "Mg7Ti28C120H24O75Si120", "method": "Quenched from the melt with the learned potential PET-MAD, and partly relaxed in r²SCAN with the channel's inner planes held. The barriers use this stack's line-up, HSE06 edges for the channel, and dielectric-dependent PBE0 edges for the vibrating glass. The channel is two mirrored halves, whose backs are capped with hydrogen and face each other across a gap.", "check_against_measurements": {"summary": "Barriers for holes were compared with 18 photoemission values from three groups, mostly of simple oxides on GaN. A change of insulator within one group's values was 0.63 eV off, against 1.03 eV for predicting no change, but among the metal oxides alone it was hardly better than predicting no change. Barriers for electrons failed the same check (1.6 eV off, no better than no change), and oxynitrides, the interface's own dipole and the other properties are unchecked.", "properties": {"barrier for holes": {"bar": "missed, with an error in a change of 0.63 eV, where 0.5 was allowed and predicting no change gives 1.03", "least_change_taken_as_resolved": "0.65 eV"}}, "failed": {"barrier for electrons": "an error in a change of 1.63 eV, against a bar of 0.50 and 1.60 for predicting no change"}}, "known_limit": "Against 12 measured cases on GaN and SiC, ten of this method's conduction edges were within about 0.8 eV, as often high as low. MgO's was about 3 eV too low, and that of an oxide of Al and Ti 1.5 eV too high. So a change in the barrier for electrons between insulators was no better than predicting none.", "caveats": ["By our own rule, a cell is partly crystallised if its cations' strongest Bragg peak is over half a perfect crystal's. Glassy ones have 0.15 to 0.4 of it, and some lie between.", "The hybrid's gaps of these glasses can miss those of real films by about 2 eV either way. Silica's is 9.9 eV against a measured 8.9 (Afanas'ev and Stesmans, 2000), and MgO's barriers on GaN are 2.3 eV for holes and 0.1 for electrons, against a measured 1.2 and 2.8 (Supardan and colleagues, 2019)."], "quench_ps": 13.8, "partly_crystallised": false, "strongest_bragg_peak_of_the_cations": 0.236, "barriers_ev": {"electrons": -0.25, "holes": 2.061}, "r2scan_gap_at_one_k_point_ev": 1.621, "largest_force_left_ev_angstrom": 0.32, "structure_from_learned_potential": {"lattice_angstrom": [[9.228, 5.328, 0.0], [-9.228, 5.328, 0.0], [0.0, 0.0, 45.265]], "sites_fractional": [["Si", 0.002, 0.5049, 0.6043], ["Si", 0.1685, 0.8378, 0.6035], ["Si", 0.0008, 0.0069, 0.6057], ["Si", 0.1639, 0.3347, 0.6062], ["Si", 0.3342, 0.6691, 0.6041], ["Si", 0.3349, 0.1711, 0.6047], ["Si", 0.4995, 0.5003, 0.6057], ["Si", 0.6717, 0.8384, 0.6077], ["Si", 0.4976, 0.0015, 0.6032], ["Si", 0.6647, 0.3377, 0.6054], ["Si", 0.8374, 0.6685, 0.6066], ["Si", 0.8363, 0.1705, 0.6044], ["C", 0.1691, 0.6705, 0.5903], ["C", 0.3332, 0.0044, 0.5903], ["C", 0.1675, 0.1704, 0.5918], ["C", 0.3324, 0.5011, 0.5921], ["C", 0.503, 0.8348, 0.5916], ["C", 0.4998, 0.3362, 0.5905], ["C", 0.6689, 0.6692, 0.5934], ["C", 0.8339, 0.0024, 0.591], ["C", 0.6672, 0.1702, 0.592], ["C", 0.8334, 0.5022, 0.5915], ["C", 0.0003, 0.8377, 0.592], ["C", 0.0012, 0.3373, 0.5911], ["Si", 0.1671, 0.6672, 0.5492], ["Si", 0.3331, 0.0009, 0.5492], ["Si", 0.1666, 0.1673, 0.55], ["Si", 0.3329, 0.4998, 0.55], ["Si", 0.501, 0.8333, 0.5498], ["Si", 0.5, 0.3339, 0.5495], ["Si", 0.6673, 0.6673, 0.5507], ["Si", 0.8331, 0.9999, 0.5498], ["Si", 0.6669, 0.1675, 0.5499], ["Si", 0.8329, 0.5004, 0.5499], ["Si", 0.9995, 0.8341, 0.55], ["Si", 0.0004, 0.3339, 0.5497], ["C", 0.1667, 0.5, 0.536], ["C", 0.3333, 0.8333, 0.536], ["C", 0.1667, 1.0, 0.536], ["C", 0.3333, 0.3333, 0.536], ["C", 0.5, 0.6667, 0.536], ["C", 0.5, 0.1667, 0.536], ["C", 0.6667, 0.5, 0.536], ["C", 0.8333, 0.8333, 0.536], ["C", 0.6667, 1.0, 0.536], ["C", 0.8333, 0.3333, 0.536], ["C", 0.0, 0.6667, 0.536], ["C", 0.0, 0.1667, 0.536], ["Si", 0.1667, 0.5, 0.4942], ["Si", 0.3333, 0.8333, 0.4942], ["Si", 0.1667, 1.0, 0.4942], ["Si", 0.3333, 0.3333, 0.4942], ["Si", 0.5, 0.6667, 0.4942], ["Si", 0.5, 0.1667, 0.4942], ["Si", 0.6667, 0.5, 0.4942], ["Si", 0.8333, 0.8333, 0.4942], ["Si", 0.6667, 1.0, 0.4942], ["Si", 0.8333, 0.3333, 0.4942], ["Si", 0.0, 0.6667, 0.4942], ["Si", 0.0, 0.1667, 0.4942], ["C", 0.1667, 0.6667, 0.4802], ["C", 0.3333, 0.0, 0.4802], ["C", 0.1667, 0.1667, 0.4802], ["C", 0.3333, 0.5, 0.4802], ["C", 0.5, 0.8333, 0.4802], ["C", 0.5, 0.3333, 0.4802], ["C", 0.6667, 0.6667, 0.4802], ["C", 0.8333, 0.0, 0.4802], ["C", 0.6667, 0.1667, 0.4802], ["C", 0.8333, 0.5, 0.4802], ["C", 0.0, 0.8333, 0.4802], ["C", 0.0, 0.3333, 0.4802], ["Si", 0.1667, 0.6667, 0.4385], ["Si", 0.3333, 0.0, 0.4385], ["Si", 0.1667, 0.1667, 0.4385], ["Si", 0.3333, 0.5, 0.4385], ["Si", 0.5, 0.8333, 0.4385], ["Si", 0.5, 0.3333, 0.4385], ["Si", 0.6667, 0.6667, 0.4385], ["Si", 0.8333, 0.0, 0.4385], ["Si", 0.6667, 0.1667, 0.4385], ["Si", 0.8333, 0.5, 0.4385], ["Si", 0.0, 0.8333, 0.4385], ["Si", 0.0, 0.3333, 0.4385], ["C", 1.0, 0.5, 0.4248], ["C", 0.1667, 0.8333, 0.4248], ["C", 0.0, 0.0, 0.4248], ["C", 0.1667, 0.3333, 0.4248], ["C", 0.3333, 0.6667, 0.4248], ["C", 0.3333, 0.1667, 0.4248], ["C", 0.5, 0.5, 0.4248], ["C", 0.6667, 0.8333, 0.4248], ["C", 0.5, 1.0, 0.4248], ["C", 0.6667, 0.3333, 0.4248], ["C", 0.8333, 0.6667, 0.4248], ["C", 0.8333, 0.1667, 0.4248], ["Si", 1.0, 0.5, 0.3829], ["Si", 0.1667, 0.8333, 0.3829], ["Si", 0.0, 0.0, 0.3829], ["Si", 0.1667, 0.3333, 0.3829], ["Si", 0.3333, 0.6667, 0.3829], ["Si", 0.3333, 0.1667, 0.3829], ["Si", 0.5, 0.5, 0.3829], ["Si", 0.6667, 0.8333, 0.3829], ["Si", 0.5, 1.0, 0.3829], ["Si", 0.6667, 0.3333, 0.3829], ["Si", 0.8333, 0.6667, 0.3829], ["Si", 0.8333, 0.1667, 0.3829], ["C", 0.1667, 0.6667, 0.369], ["C", 0.3333, 0.0, 0.369], ["C", 0.1667, 0.1667, 0.369], ["C", 0.3333, 0.5, 0.369], ["C", 0.5, 0.8333, 0.369], ["C", 0.5, 0.3333, 0.369], ["C", 0.6667, 0.6667, 0.369], ["C", 0.8333, 0.0, 0.369], ["C", 0.6667, 0.1667, 0.369], ["C", 0.8333, 0.5, 0.369], ["C", 0.0, 0.8333, 0.369], ["C", 0.0, 0.3333, 0.369], ["H", 0.1667, 0.6667, 0.3453], ["H", 0.3333, 0.0, 0.3453], ["H", 0.1667, 0.1667, 0.3453], ["H", 0.3333, 0.5, 0.3453], ["H", 0.5, 0.8333, 0.3453], ["H", 0.5, 0.3333, 0.3453], ["H", 0.6667, 0.6667, 0.3453], ["H", 0.8333, 0.0, 0.3453], ["H", 0.6667, 0.1667, 0.3453], ["H", 0.8333, 0.5, 0.3453], ["H", 0.0, 0.8333, 0.3453], ["H", 0.0, 0.3333, 0.3453], ["Si", 0.9989, 0.4987, 0.001], ["Si", 0.1682, 0.8277, 0.9985], ["Si", 0.0007, 0.9984, 0.0004], ["Si", 0.1655, 0.3303, 0.9978], ["Si", 0.3323, 0.6646, 0.0006], ["Si", 0.3372, 0.1641, 0.999], ["Si", 0.4978, 0.4975, 0.0003], ["Si", 0.6666, 0.8313, 0.0016], ["Si", 0.4996, 0.9979, 0.0014], ["Si", 0.6657, 0.3384, 0.9981], ["Si", 0.8344, 0.6685, 0.9999], ["Si", 0.8313, 0.1656, 0.0002], ["C", 0.1658, 0.6635, 0.0148], ["C", 0.3323, 0.9967, 0.0137], ["C", 0.1688, 0.1653, 0.0124], ["C", 0.3308, 0.497, 0.0136], ["C", 0.5002, 0.8316, 0.0144], ["C", 0.499, 0.3317, 0.014], ["C", 0.6666, 0.6651, 0.0141], ["C", 0.8342, 0.0, 0.0143], ["C", 0.666, 0.1691, 0.0134], ["C", 0.833, 0.5011, 0.0136], ["C", 0.0024, 0.8327, 0.0135], ["C", 0.9992, 0.331, 0.0132], ["Si", 0.1664, 0.6663, 0.0558], ["Si", 0.3328, 0.9994, 0.0554], ["Si", 0.1675, 0.1668, 0.0549], ["Si", 0.3323, 0.499, 0.0553], ["Si", 0.4998, 0.8329, 0.056], ["Si", 0.4998, 0.3327, 0.0554], ["Si", 0.6667, 0.6662, 0.0558], ["Si", 0.8337, 0.0002, 0.0559], ["Si", 0.6666, 0.1677, 0.0553], ["Si", 0.833, 0.5002, 0.0554], ["Si", 0.0007, 0.8332, 0.0553], ["Si", 0.0002, 0.333, 0.0553], ["C", 0.1667, 0.5, 0.0694], ["C", 0.3333, 0.8333, 0.0694], ["C", 0.1667, 1.0, 0.0694], ["C", 0.3333, 0.3333, 0.0694], ["C", 0.5, 0.6667, 0.0694], ["C", 0.5, 0.1667, 0.0694], ["C", 0.6667, 0.5, 0.0694], ["C", 0.8333, 0.8333, 0.0694], ["C", 0.6667, 1.0, 0.0694], ["C", 0.8333, 0.3333, 0.0694], ["C", 0.0, 0.6667, 0.0694], ["C", 0.0, 0.1667, 0.0694], ["Si", 0.1667, 0.5, 0.1112], ["Si", 0.3333, 0.8333, 0.1112], ["Si", 0.1667, 1.0, 0.1112], ["Si", 0.3333, 0.3333, 0.1112], ["Si", 0.5, 0.6667, 0.1112], ["Si", 0.5, 0.1667, 0.1112], ["Si", 0.6667, 0.5, 0.1112], ["Si", 0.8333, 0.8333, 0.1112], ["Si", 0.6667, 1.0, 0.1112], ["Si", 0.8333, 0.3333, 0.1112], ["Si", 0.0, 0.6667, 0.1112], ["Si", 0.0, 0.1667, 0.1112], ["C", 0.1667, 0.6667, 0.1252], ["C", 0.3333, 0.0, 0.1252], ["C", 0.1667, 0.1667, 0.1252], ["C", 0.3333, 0.5, 0.1252], ["C", 0.5, 0.8333, 0.1252], ["C", 0.5, 0.3333, 0.1252], ["C", 0.6667, 0.6667, 0.1252], ["C", 0.8333, 0.0, 0.1252], ["C", 0.6667, 0.1667, 0.1252], ["C", 0.8333, 0.5, 0.1252], ["C", 0.0, 0.8333, 0.1252], ["C", 0.0, 0.3333, 0.1252], ["Si", 0.1667, 0.6667, 0.1669], ["Si", 0.3333, 0.0, 0.1669], ["Si", 0.1667, 0.1667, 0.1669], ["Si", 0.3333, 0.5, 0.1669], ["Si", 0.5, 0.8333, 0.1669], ["Si", 0.5, 0.3333, 0.1669], ["Si", 0.6667, 0.6667, 0.1669], ["Si", 0.8333, 0.0, 0.1669], ["Si", 0.6667, 0.1667, 0.1669], ["Si", 0.8333, 0.5, 0.1669], ["Si", 0.0, 0.8333, 0.1669], ["Si", 0.0, 0.3333, 0.1669], ["C", 1.0, 0.5, 0.1807], ["C", 0.1667, 0.8333, 0.1807], ["C", 0.0, 0.0, 0.1807], ["C", 0.1667, 0.3333, 0.1807], ["C", 0.3333, 0.6667, 0.1807], ["C", 0.3333, 0.1667, 0.1807], ["C", 0.5, 0.5, 0.1807], ["C", 0.6667, 0.8333, 0.1807], ["C", 0.5, 1.0, 0.1807], ["C", 0.6667, 0.3333, 0.1807], ["C", 0.8333, 0.6667, 0.1807], ["C", 0.8333, 0.1667, 0.1807], ["Si", 1.0, 0.5, 0.2225], ["Si", 0.1667, 0.8333, 0.2225], ["Si", 0.0, 0.0, 0.2225], ["Si", 0.1667, 0.3333, 0.2225], ["Si", 0.3333, 0.6667, 0.2225], ["Si", 0.3333, 0.1667, 0.2225], ["Si", 0.5, 0.5, 0.2225], ["Si", 0.6667, 0.8333, 0.2225], ["Si", 0.5, 1.0, 0.2225], ["Si", 0.6667, 0.3333, 0.2225], ["Si", 0.8333, 0.6667, 0.2225], ["Si", 0.8333, 0.1667, 0.2225], ["C", 0.1667, 0.6667, 0.2364], ["C", 0.3333, 0.0, 0.2364], ["C", 0.1667, 0.1667, 0.2364], ["C", 0.3333, 0.5, 0.2364], ["C", 0.5, 0.8333, 0.2364], ["C", 0.5, 0.3333, 0.2364], ["C", 0.6667, 0.6667, 0.2364], ["C", 0.8333, 0.0, 0.2364], ["C", 0.6667, 0.1667, 0.2364], ["C", 0.8333, 0.5, 0.2364], ["C", 0.0, 0.8333, 0.2364], ["C", 0.0, 0.3333, 0.2364], ["H", 0.1667, 0.6667, 0.2601], ["H", 0.3333, 0.0, 0.2601], ["H", 0.1667, 0.1667, 0.2601], ["H", 0.3333, 0.5, 0.2601], ["H", 0.5, 0.8333, 0.2601], ["H", 0.5, 0.3333, 0.2601], ["H", 0.6667, 0.6667, 0.2601], ["H", 0.8333, 0.0, 0.2601], ["H", 0.6667, 0.1667, 0.2601], ["H", 0.8333, 0.5, 0.2601], ["H", 0.0, 0.8333, 0.2601], ["H", 0.0, 0.3333, 0.2601], ["O", 0.5809, 0.7039, 0.8082], ["O", 0.198, 0.4716, 0.7603], ["Ti", 0.4885, 0.3174, 0.6641], ["O", 0.5843, 0.2905, 0.8588], ["Ti", 0.219, 0.6585, 0.7657], ["O", 0.7487, 0.3491, 0.811], ["O", 0.6677, 0.3603, 0.9626], ["O", 0.2892, 0.0109, 0.8041], ["O", 0.1226, 0.2631, 0.6978], ["O", 0.6139, 0.0531, 0.8016], ["Ti", 0.5993, 0.7167, 0.7685], ["Ti", 0.1216, 0.8346, 0.7212], ["O", 0.6122, 0.0687, 0.7387], ["O", 0.1279, 0.8203, 0.8594], ["Ti", 0.4564, 0.803, 0.7227], ["O", 0.0784, 0.9355, 0.7493], ["O", 0.2836, 0.9555, 0.911], ["Ti", 0.1085, 0.0921, 0.7198], ["O", 0.4838, 0.4846, 0.6417], ["Ti", 0.955, 0.9584, 0.7826], ["O", 0.9839, 0.9833, 0.9638], ["O", 0.045, 0.2008, 0.8979], ["Mg", 0.655, 0.0158, 0.6617], ["O", 0.9123, 0.2849, 0.7426], ["O", 0.9979, 0.0202, 0.642], ["O", 0.3469, 0.1821, 0.641], ["Ti", 0.5669, 0.2127, 0.7313], ["O", 0.2484, 0.2547, 0.7465], ["O", 0.8426, 0.9802, 0.8087], ["Ti", 0.1734, 0.3369, 0.9206], ["O", 0.5135, 0.236, 0.9135], ["Mg", 0.8643, 0.8386, 0.6672], ["Ti", 0.8463, 0.8446, 0.9418], ["O", 0.7128, 0.3898, 0.7419], ["Ti", 0.7851, 0.0696, 0.7287], ["O", 0.9967, 0.5021, 0.9643], ["O", 0.1747, 0.8104, 0.9631], ["O", 0.7289, 0.595, 0.8402], ["Ti", 0.427, 0.0737, 0.9351], ["O", 0.5211, 0.2187, 0.6935], ["Ti", 0.5165, 0.4041, 0.9319], ["O", 0.008, 0.5244, 0.6398], ["Ti", 0.6279, 0.3997, 0.8277], ["O", 0.1269, 0.1545, 0.7941], ["O", 0.1542, 0.3169, 0.9622], ["Ti", 0.3498, 0.4425, 0.7283], ["O", 0.4123, 0.4015, 0.6943], ["O", 0.6467, 0.3456, 0.6412], ["O", 0.2018, 0.01, 0.7014], ["Mg", 0.7565, 0.6743, 0.8816], ["O", 0.3563, 0.1579, 0.9628], ["O", 0.9584, 0.2778, 0.8009], ["O", 0.9542, 0.75, 0.6968], ["Ti", 0.6686, 0.2273, 0.8877], ["Ti", 0.761, 0.7817, 0.8249], ["Mg", 0.4431, 0.9785, 0.7771], ["O", 0.175, 0.7259, 0.6884], ["O", 0.1812, 0.5135, 0.916], ["Ti", 0.146, 0.8417, 0.8202], ["O", 0.5055, 0.9918, 0.9649], ["O", 0.8435, 0.1688, 0.6403], ["O", 0.8028, 0.131, 0.692], ["Ti", 0.3212, 0.8203, 0.6612], ["O", 0.7911, 0.7822, 0.77], ["O", 0.8356, 0.6833, 0.9634], ["Ti", 0.7661, 0.1858, 0.8188], ["O", 0.4954, 0.4949, 0.9648], ["Ti", 0.3135, 0.1858, 0.7854], ["O", 0.506, 0.537, 0.7509], ["Ti", 0.982, 0.6258, 0.6701], ["O", 0.9016, 0.4676, 0.6938], ["O", 0.8574, 0.676, 0.643], ["O", 0.2962, 0.8373, 0.7402], ["O", 0.0411, 0.6556, 0.9143], ["Mg", 0.3263, 0.4945, 0.6657], ["O", 0.8146, 0.1516, 0.9638], ["O", 0.6875, 0.8541, 0.6439], ["O", 0.3239, 0.6642, 0.9647], ["Mg", 0.862, 0.0526, 0.8798], ["O", 0.3585, 0.3755, 0.912], ["Ti", 0.987, 0.1661, 0.669], ["O", 0.6749, 0.839, 0.965], ["O", 0.36, 0.6145, 0.7085], ["O", 0.4759, 0.901, 0.6885], ["O", 0.7749, 0.9464, 0.9177], ["O", 0.6763, 0.546, 0.9144], ["Ti", 0.6777, 0.0035, 0.9424], ["O", 0.4526, 0.3307, 0.8052], ["O", 0.4332, 0.7564, 0.7657], ["O", 0.6506, 0.8556, 0.7302], ["Ti", 0.8983, 0.445, 0.7332], ["O", 0.1886, 0.712, 0.801], ["O", 0.9495, 0.0838, 0.7507], ["Ti", 0.1027, 0.8279, 0.899], ["O", 0.5911, 0.0541, 0.9134], ["O", 0.4831, 0.9876, 0.639], ["Mg", 0.8331, 0.5045, 0.9362], ["O", 0.332, 0.6705, 0.6415], ["O", 0.153, 0.3312, 0.6425], ["Ti", 0.1613, 0.6264, 0.9426], ["O", 0.9303, 0.8272, 0.9069], ["O", 0.4209, 0.1446, 0.7573], ["O", 0.1797, 0.8375, 0.6395], ["O", 0.9388, 0.0032, 0.6959], ["O", 0.7727, 0.8478, 0.861], ["O", 0.9774, 0.8329, 0.811], ["Ti", 0.0593, 0.2766, 0.7714], ["O", 0.7609, 0.1521, 0.8596], ["O", 0.8108, 0.3686, 0.9036], ["O", 0.0437, 0.6235, 0.7464]]}, "structure_after_r2scan": {"lattice_angstrom": [[9.228, 5.328, 0.0], [-9.228, 5.328, 0.0], [0.0, 0.0, 45.265]], "sites_fractional": [["Si", 0.0023, 0.5022, 0.6043], ["Si", 0.1686, 0.8341, 0.6042], ["Si", 0.002, 0.0051, 0.6051], ["Si", 0.164, 0.3318, 0.6057], ["Si", 0.3347, 0.6666, 0.6043], ["Si", 0.3354, 0.1685, 0.6046], ["Si", 0.5, 0.498, 0.6057], ["Si", 0.6728, 0.8359, 0.6078], ["Si", 0.4986, 0.9994, 0.604], ["Si", 0.6659, 0.3361, 0.6052], ["Si", 0.8384, 0.6664, 0.6067], ["Si", 0.8363, 0.1679, 0.605], ["C", 0.1695, 0.6681, 0.5906], ["C", 0.3336, 0.0012, 0.591], ["C", 0.1687, 0.1687, 0.5915], ["C", 0.333, 0.4993, 0.5922], ["C", 0.5035, 0.8331, 0.592], ["C", 0.5005, 0.3342, 0.5905], ["C", 0.6695, 0.6669, 0.5936], ["C", 0.8343, 0.0008, 0.5911], ["C", 0.6676, 0.1679, 0.5924], ["C", 0.8344, 0.5005, 0.5916], ["C", 0.0016, 0.8357, 0.5922], ["C", 0.0007, 0.3346, 0.5913], ["Si", 0.1673, 0.6668, 0.5494], ["Si", 0.3331, 0.0002, 0.5494], ["Si", 0.167, 0.1671, 0.5498], ["Si", 0.3329, 0.4995, 0.55], ["Si", 0.5011, 0.833, 0.55], ["Si", 0.5, 0.3336, 0.5495], ["Si", 0.6674, 0.6668, 0.5507], ["Si", 0.8331, 0.9997, 0.5498], ["Si", 0.6669, 0.167, 0.55], ["Si", 0.8331, 0.5001, 0.5499], ["Si", 0.9999, 0.8337, 0.5501], ["Si", 0.0001, 0.3334, 0.5497], ["C", 0.1667, 0.5, 0.536], ["C", 0.3333, 0.8333, 0.536], ["C", 0.1667, 1.0, 0.536], ["C", 0.3333, 0.3333, 0.536], ["C", 0.5, 0.6667, 0.536], ["C", 0.5, 0.1667, 0.536], ["C", 0.6667, 0.5, 0.536], ["C", 0.8333, 0.8333, 0.536], ["C", 0.6667, 1.0, 0.536], ["C", 0.8333, 0.3333, 0.536], ["C", 0.0, 0.6667, 0.536], ["C", 0.0, 0.1667, 0.536], ["Si", 0.1667, 0.5, 0.4942], ["Si", 0.3333, 0.8333, 0.4942], ["Si", 0.1667, 1.0, 0.4942], ["Si", 0.3333, 0.3333, 0.4942], ["Si", 0.5, 0.6667, 0.4942], ["Si", 0.5, 0.1667, 0.4942], ["Si", 0.6667, 0.5, 0.4942], ["Si", 0.8333, 0.8333, 0.4942], ["Si", 0.6667, 1.0, 0.4942], ["Si", 0.8333, 0.3333, 0.4942], ["Si", 0.0, 0.6667, 0.4942], ["Si", 0.0, 0.1667, 0.4942], ["C", 0.1667, 0.6667, 0.4802], ["C", 0.3333, 0.0, 0.4802], ["C", 0.1667, 0.1667, 0.4802], ["C", 0.3333, 0.5, 0.4802], ["C", 0.5, 0.8333, 0.4802], ["C", 0.5, 0.3333, 0.4802], ["C", 0.6667, 0.6667, 0.4802], ["C", 0.8333, 0.0, 0.4802], ["C", 0.6667, 0.1667, 0.4802], ["C", 0.8333, 0.5, 0.4802], ["C", 0.0, 0.8333, 0.4802], ["C", 0.0, 0.3333, 0.4802], ["Si", 0.1667, 0.6667, 0.4385], ["Si", 0.3333, 0.0, 0.4385], ["Si", 0.1667, 0.1667, 0.4385], ["Si", 0.3333, 0.5, 0.4385], ["Si", 0.5, 0.8333, 0.4385], ["Si", 0.5, 0.3333, 0.4385], ["Si", 0.6667, 0.6667, 0.4385], ["Si", 0.8333, 0.0, 0.4385], ["Si", 0.6667, 0.1667, 0.4385], ["Si", 0.8333, 0.5, 0.4385], ["Si", 0.0, 0.8333, 0.4385], ["Si", 0.0, 0.3333, 0.4385], ["C", 1.0, 0.5, 0.4248], ["C", 0.1667, 0.8333, 0.4248], ["C", 0.0, 0.0, 0.4248], ["C", 0.1667, 0.3333, 0.4248], ["C", 0.3333, 0.6667, 0.4248], ["C", 0.3333, 0.1667, 0.4248], ["C", 0.5, 0.5, 0.4248], ["C", 0.6667, 0.8333, 0.4248], ["C", 0.5, 1.0, 0.4248], ["C", 0.6667, 0.3333, 0.4248], ["C", 0.8333, 0.6667, 0.4248], ["C", 0.8333, 0.1667, 0.4248], ["Si", 1.0, 0.5, 0.3829], ["Si", 0.1667, 0.8333, 0.3829], ["Si", 0.0, 0.0, 0.3829], ["Si", 0.1667, 0.3333, 0.3829], ["Si", 0.3333, 0.6667, 0.3829], ["Si", 0.3333, 0.1667, 0.3829], ["Si", 0.5, 0.5, 0.3829], ["Si", 0.6667, 0.8333, 0.3829], ["Si", 0.5, 1.0, 0.3829], ["Si", 0.6667, 0.3333, 0.3829], ["Si", 0.8333, 0.6667, 0.3829], ["Si", 0.8333, 0.1667, 0.3829], ["C", 0.1667, 0.6667, 0.369], ["C", 0.3333, 0.0, 0.369], ["C", 0.1667, 0.1667, 0.369], ["C", 0.3333, 0.5, 0.369], ["C", 0.5, 0.8333, 0.369], ["C", 0.5, 0.3333, 0.369], ["C", 0.6667, 0.6667, 0.369], ["C", 0.8333, 0.0, 0.369], ["C", 0.6667, 0.1667, 0.369], ["C", 0.8333, 0.5, 0.369], ["C", 0.0, 0.8333, 0.369], ["C", 0.0, 0.3333, 0.369], ["H", 0.1667, 0.6667, 0.3453], ["H", 0.3333, 0.0, 0.3453], ["H", 0.1667, 0.1667, 0.3453], ["H", 0.3333, 0.5, 0.3453], ["H", 0.5, 0.8333, 0.3453], ["H", 0.5, 0.3333, 0.3453], ["H", 0.6667, 0.6667, 0.3453], ["H", 0.8333, 0.0, 0.3453], ["H", 0.6667, 0.1667, 0.3453], ["H", 0.8333, 0.5, 0.3453], ["H", 0.0, 0.8333, 0.3453], ["H", 0.0, 0.3333, 0.3453], ["Si", 0.9977, 0.5, 0.0009], ["Si", 0.1663, 0.8285, 0.999], ["Si", 0.9995, 0.9994, 0.001], ["Si", 0.1649, 0.3317, 0.9982], ["Si", 0.3307, 0.6651, 0.0006], ["Si", 0.3366, 0.1656, 0.9992], ["Si", 0.4969, 0.4985, 0.0007], ["Si", 0.6653, 0.8322, 0.0021], ["Si", 0.4985, 0.9986, 0.0013], ["Si", 0.6645, 0.3387, 0.9982], ["Si", 0.8336, 0.6699, 0.0005], ["Si", 0.8303, 0.1657, 0.0004], ["C", 0.1647, 0.6642, 0.0149], ["C", 0.3316, 0.9977, 0.0136], ["C", 0.1682, 0.1664, 0.0125], ["C", 0.3303, 0.4983, 0.0137], ["C", 0.4988, 0.8323, 0.0143], ["C", 0.4984, 0.3327, 0.014], ["C", 0.6655, 0.6659, 0.0143], ["C", 0.8332, 0.0007, 0.0146], ["C", 0.6651, 0.1694, 0.0132], ["C", 0.832, 0.5016, 0.0135], ["C", 0.0016, 0.834, 0.0138], ["C", 0.9982, 0.3321, 0.013], ["Si", 0.1661, 0.6662, 0.0558], ["Si", 0.3327, 0.9995, 0.0554], ["Si", 0.1675, 0.1669, 0.055], ["Si", 0.3322, 0.4992, 0.0553], ["Si", 0.4995, 0.8329, 0.0559], ["Si", 0.4997, 0.3328, 0.0554], ["Si", 0.6665, 0.6663, 0.0558], ["Si", 0.8334, 0.0003, 0.056], ["Si", 0.6663, 0.1678, 0.0552], ["Si", 0.8328, 0.5002, 0.0554], ["Si", 0.0006, 0.8333, 0.0555], ["Si", 0.9999, 0.3331, 0.0552], ["C", 0.1667, 0.5, 0.0694], ["C", 0.3333, 0.8333, 0.0694], ["C", 0.1667, 1.0, 0.0694], ["C", 0.3333, 0.3333, 0.0694], ["C", 0.5, 0.6667, 0.0694], ["C", 0.5, 0.1667, 0.0694], ["C", 0.6667, 0.5, 0.0694], ["C", 0.8333, 0.8333, 0.0694], ["C", 0.6667, 1.0, 0.0694], ["C", 0.8333, 0.3333, 0.0694], ["C", 0.0, 0.6667, 0.0694], ["C", 0.0, 0.1667, 0.0694], ["Si", 0.1667, 0.5, 0.1112], ["Si", 0.3333, 0.8333, 0.1112], ["Si", 0.1667, 1.0, 0.1112], ["Si", 0.3333, 0.3333, 0.1112], ["Si", 0.5, 0.6667, 0.1112], ["Si", 0.5, 0.1667, 0.1112], ["Si", 0.6667, 0.5, 0.1112], ["Si", 0.8333, 0.8333, 0.1112], ["Si", 0.6667, 1.0, 0.1112], ["Si", 0.8333, 0.3333, 0.1112], ["Si", 0.0, 0.6667, 0.1112], ["Si", 0.0, 0.1667, 0.1112], ["C", 0.1667, 0.6667, 0.1252], ["C", 0.3333, 0.0, 0.1252], ["C", 0.1667, 0.1667, 0.1252], ["C", 0.3333, 0.5, 0.1252], ["C", 0.5, 0.8333, 0.1252], ["C", 0.5, 0.3333, 0.1252], ["C", 0.6667, 0.6667, 0.1252], ["C", 0.8333, 0.0, 0.1252], ["C", 0.6667, 0.1667, 0.1252], ["C", 0.8333, 0.5, 0.1252], ["C", 0.0, 0.8333, 0.1252], ["C", 0.0, 0.3333, 0.1252], ["Si", 0.1667, 0.6667, 0.1669], ["Si", 0.3333, 0.0, 0.1669], ["Si", 0.1667, 0.1667, 0.1669], ["Si", 0.3333, 0.5, 0.1669], ["Si", 0.5, 0.8333, 0.1669], ["Si", 0.5, 0.3333, 0.1669], ["Si", 0.6667, 0.6667, 0.1669], ["Si", 0.8333, 0.0, 0.1669], ["Si", 0.6667, 0.1667, 0.1669], ["Si", 0.8333, 0.5, 0.1669], ["Si", 0.0, 0.8333, 0.1669], ["Si", 0.0, 0.3333, 0.1669], ["C", 1.0, 0.5, 0.1807], ["C", 0.1667, 0.8333, 0.1807], ["C", 0.0, 0.0, 0.1807], ["C", 0.1667, 0.3333, 0.1807], ["C", 0.3333, 0.6667, 0.1807], ["C", 0.3333, 0.1667, 0.1807], ["C", 0.5, 0.5, 0.1807], ["C", 0.6667, 0.8333, 0.1807], ["C", 0.5, 1.0, 0.1807], ["C", 0.6667, 0.3333, 0.1807], ["C", 0.8333, 0.6667, 0.1807], ["C", 0.8333, 0.1667, 0.1807], ["Si", 1.0, 0.5, 0.2225], ["Si", 0.1667, 0.8333, 0.2225], ["Si", 0.0, 0.0, 0.2225], ["Si", 0.1667, 0.3333, 0.2225], ["Si", 0.3333, 0.6667, 0.2225], ["Si", 0.3333, 0.1667, 0.2225], ["Si", 0.5, 0.5, 0.2225], ["Si", 0.6667, 0.8333, 0.2225], ["Si", 0.5, 1.0, 0.2225], ["Si", 0.6667, 0.3333, 0.2225], ["Si", 0.8333, 0.6667, 0.2225], ["Si", 0.8333, 0.1667, 0.2225], ["C", 0.1667, 0.6667, 0.2364], ["C", 0.3333, 0.0, 0.2364], ["C", 0.1667, 0.1667, 0.2364], ["C", 0.3333, 0.5, 0.2364], ["C", 0.5, 0.8333, 0.2364], ["C", 0.5, 0.3333, 0.2364], ["C", 0.6667, 0.6667, 0.2364], ["C", 0.8333, 0.0, 0.2364], ["C", 0.6667, 0.1667, 0.2364], ["C", 0.8333, 0.5, 0.2364], ["C", 0.0, 0.8333, 0.2364], ["C", 0.0, 0.3333, 0.2364], ["H", 0.1667, 0.6667, 0.2601], ["H", 0.3333, 0.0, 0.2601], ["H", 0.1667, 0.1667, 0.2601], ["H", 0.3333, 0.5, 0.2601], ["H", 0.5, 0.8333, 0.2601], ["H", 0.5, 0.3333, 0.2601], ["H", 0.6667, 0.6667, 0.2601], ["H", 0.8333, 0.0, 0.2601], ["H", 0.6667, 0.1667, 0.2601], ["H", 0.8333, 0.5, 0.2601], ["H", 0.0, 0.8333, 0.2601], ["H", 0.0, 0.3333, 0.2601], ["O", 0.597, 0.612, 0.8054], ["O", 0.1421, 0.4613, 0.7761], ["Ti", 0.4912, 0.3127, 0.6631], ["O", 0.6115, 0.2954, 0.8518], ["Ti", 0.2097, 0.6516, 0.7723], ["O", 0.7183, 0.3829, 0.8022], ["O", 0.6643, 0.3589, 0.9624], ["O", 0.2646, 0.0193, 0.802], ["O", 0.1236, 0.2642, 0.6972], ["O", 0.5678, 0.0665, 0.8076], ["Ti", 0.5902, 0.694, 0.7708], ["Ti", 0.1314, 0.8412, 0.7204], ["O", 0.6066, 0.107, 0.7433], ["O", 0.116, 0.8497, 0.8582], ["Ti", 0.4366, 0.7887, 0.7261], ["O", 0.071, 0.9342, 0.749], ["O", 0.287, 0.963, 0.912], ["Ti", 0.1043, 0.0985, 0.7203], ["O", 0.4832, 0.48, 0.6418], ["Ti", 0.8971, 0.8943, 0.7697], ["O", 0.9824, 0.9865, 0.9643], ["O", 0.0361, 0.2044, 0.8999], ["Mg", 0.6567, 0.0057, 0.6633], ["O", 0.9029, 0.2902, 0.7438], ["O", 0.0002, 0.0184, 0.6413], ["O", 0.3463, 0.1754, 0.6411], ["Ti", 0.5647, 0.2479, 0.7326], ["O", 0.2222, 0.261, 0.7481], ["O", 0.7443, 0.8777, 0.7942], ["Ti", 0.1689, 0.3439, 0.9214], ["O", 0.512, 0.2485, 0.9114], ["Mg", 0.8679, 0.8374, 0.6663], ["Ti", 0.8433, 0.8478, 0.9431], ["O", 0.725, 0.4228, 0.739], ["Ti", 0.7653, 0.0855, 0.7324], ["O", 0.9948, 0.507, 0.9641], ["O", 0.1687, 0.8099, 0.9636], ["O", 0.7419, 0.6036, 0.847], ["Ti", 0.4341, 0.0879, 0.9349], ["O", 0.5271, 0.2229, 0.6937], ["Ti", 0.5128, 0.4129, 0.9316], ["O", 0.0106, 0.5203, 0.64], ["Ti", 0.6157, 0.429, 0.8248], ["O", 0.1071, 0.1736, 0.7982], ["O", 0.1549, 0.3213, 0.9625], ["Ti", 0.3474, 0.4329, 0.7265], ["O", 0.4127, 0.3929, 0.6935], ["O", 0.6508, 0.3444, 0.6411], ["O", 0.214, 0.0237, 0.7046], ["Mg", 0.7578, 0.7009, 0.8847], ["O", 0.3576, 0.1617, 0.9629], ["O", 0.8807, 0.2337, 0.8036], ["O", 0.97, 0.7608, 0.6961], ["Ti", 0.6716, 0.2431, 0.888], ["Ti", 0.7671, 0.7692, 0.8258], ["Mg", 0.43, 0.0168, 0.7757], ["O", 0.1891, 0.7346, 0.6905], ["O", 0.1753, 0.5175, 0.9161], ["Ti", 0.1288, 0.8532, 0.8191], ["O", 0.5041, 0.9944, 0.9645], ["O", 0.8423, 0.1628, 0.6413], ["O", 0.7969, 0.1183, 0.6946], ["Ti", 0.3317, 0.82, 0.6617], ["O", 0.7713, 0.7385, 0.7517], ["O", 0.8355, 0.6863, 0.9638], ["Ti", 0.7102, 0.2132, 0.8236], ["O", 0.4942, 0.4969, 0.9652], ["Ti", 0.2869, 0.2001, 0.7875], ["O", 0.4992, 0.5181, 0.7498], ["Ti", 0.9984, 0.635, 0.6689], ["O", 0.9233, 0.4823, 0.6942], ["O", 0.8616, 0.6739, 0.6432], ["O", 0.3122, 0.8491, 0.7447], ["O", 0.0471, 0.6697, 0.9129], ["Mg", 0.3223, 0.4846, 0.6651], ["O", 0.814, 0.1496, 0.9638], ["O", 0.6893, 0.8492, 0.644], ["O", 0.3205, 0.6659, 0.9647], ["Mg", 0.8563, 0.0637, 0.88], ["O", 0.3546, 0.3841, 0.912], ["Ti", 0.9899, 0.1623, 0.6679], ["O", 0.6742, 0.8415, 0.9654], ["O", 0.34, 0.5949, 0.7109], ["O", 0.479, 0.885, 0.69], ["O", 0.762, 0.9387, 0.9166], ["O", 0.6742, 0.5606, 0.9155], ["Ti", 0.6753, 0.0056, 0.9424], ["O", 0.4181, 0.3275, 0.8111], ["O", 0.4108, 0.7036, 0.7683], ["O", 0.6284, 0.8717, 0.736], ["Ti", 0.9067, 0.4602, 0.7335], ["O", 0.182, 0.7253, 0.8057], ["O", 0.9251, 0.0722, 0.7511], ["Ti", 0.1049, 0.8424, 0.8991], ["O", 0.5972, 0.0716, 0.9141], ["O", 0.4863, 0.9844, 0.6402], ["Mg", 0.8306, 0.5121, 0.9373], ["O", 0.3337, 0.6663, 0.6421], ["O", 0.1525, 0.3255, 0.6422], ["Ti", 0.1602, 0.6345, 0.9429], ["O", 0.9346, 0.8413, 0.9081], ["O", 0.4149, 0.1846, 0.7582], ["O", 0.1774, 0.8258, 0.6406], ["O", 0.9509, 0.004, 0.6941], ["O", 0.7831, 0.8674, 0.8581], ["O", 0.9489, 0.8228, 0.8058], ["Ti", 0.015, 0.2592, 0.7787], ["O", 0.752, 0.1595, 0.8613], ["O", 0.8141, 0.3826, 0.9043], ["O", 0.0544, 0.6373, 0.7475]]}, "definitions": "The barrier for holes is the channel's valence edge less the insulator's, and that for electrons is the insulator's conduction edge less the channel's. By our own rule, the glass's valence edge passes over one filled level for every 20 anions, which in oxides usually puts it 0.2 to 0.7 eV under the highest, and with nitrogen can put it further. Its conduction edge passes over up to as many empty levels that are spread over fewer than ten atoms.", "run_times": ["r²SCAN and HSE06 on the channel's crystal (8 atoms): 8 s on 16 vCPUs (Intel Xeon).", "melt, quench and vibrations of the glass with PET-MAD, 6 runs (112 atoms): 972 to 2,424 s each on 4 vCPUs (AMD EPYC, Intel Xeon).", "r²SCAN relaxation of the glass in the DFT code, 6 runs (112 atoms): 148 to 806 s each on 16 vCPUs (AMD EPYC).", "levels of the glass in the DFT code, once with HSE06 and twice with dielectric-dependent PBE0, 6 runs (112 atoms): 353 to 775 s each on 16 vCPUs (AMD EPYC, Intel Xeon).", "melt and quench of the insulator on the channel with PET-MAD, 10 runs (278 atoms): 1,102 to 1,633 s each on 16 vCPUs (AMD EPYC).", "r²SCAN relaxation of the stack in the DFT code, 10 runs (374 atoms): 204 to 408 s each on 16 vCPUs (AMD EPYC, Intel Xeon)."]}